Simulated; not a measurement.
{"formula": "Ca6ZnIn3", "space_group": "P2_1/m", "property": "electric field gradients and quadrupole couplings", "method": {"name": "r²SCAN", "program": "dft", "known_error": "In our tests on 74 crystals, 83 quadrupole couplings of various elements lay typically 10% from the measured ones, and within 25% four times in five, though small ones can be far off."}, "notes": ["The gradients are for atoms at rest. Vzz is the tensor's principal value of largest size. A coupling is the size of eQVzz/h, for the isotope's tabulated quadrupole moment Q (Stone, IAEA, INDC(NDS)-0833, 2021). A site's number counts its element's sites in the structure's order.", "Spin–orbit coupling is left out, which can move the gradients at and beside In. In our tests it moved some heavy elements' by next to nothing, and Bi's in Bi₂Se₃ by over half."], "structure": {"cell": {"a": 9.417, "b": 5.418, "c": 12.364, "beta": 111.57}, "sites": [["Ca", "2e", 0.0231, 0.25, 0.4193], ["Ca", "2e", 0.262, 0.25, 0.0023], ["Ca", "2e", 0.3661, 0.25, 0.3538], ["Ca", "2e", 0.386, 0.25, 0.6433], ["Ca", "2e", 0.6539, 0.25, 0.1776], ["Ca", "2e", 0.8276, 0.25, 0.838], ["Zn", "2e", 0.5452, 0.25, 0.9091], ["In", "2e", 0.0871, 0.25, 0.7224], ["In", "2e", 0.7366, 0.25, 0.5285], ["In", "2e", 0.9705, 0.25, 0.1299]], "relaxed_in": "r²SCAN", "starting_structure": "a calculated one from the Alexandria database"}, "values": {"sites": {"Ca1": {"Vzz_1e21_V_per_m2": 0.5, "asymmetry": 0.7, "isotope": "43Ca", "quadrupole_coupling_size_MHz": 0.49, "highest_NQR_line_MHz": 0.1}, "Ca2": {"Vzz_1e21_V_per_m2": 0.54, "asymmetry": 0.15, "isotope": "43Ca", "quadrupole_coupling_size_MHz": 0.529, "highest_NQR_line_MHz": 0.113}, "Ca3": {"Vzz_1e21_V_per_m2": -0.57, "asymmetry": 0.77, "isotope": "43Ca", "quadrupole_coupling_size_MHz": 0.558, "highest_NQR_line_MHz": 0.112}, "Ca4": {"Vzz_1e21_V_per_m2": -1.18, "asymmetry": 0.42, "isotope": "43Ca", "quadrupole_coupling_size_MHz": 1.17, "highest_NQR_line_MHz": 0.246}, "Ca5": {"Vzz_1e21_V_per_m2": -0.81, "asymmetry": 0.58, "isotope": "43Ca", "quadrupole_coupling_size_MHz": 0.801, "highest_NQR_line_MHz": 0.166}, "Ca6": {"Vzz_1e21_V_per_m2": -1.44, "asymmetry": 0.63, "isotope": "43Ca", "quadrupole_coupling_size_MHz": 1.42, "highest_NQR_line_MHz": 0.292}, "Zn": {"Vzz_1e21_V_per_m2": 3.2, "asymmetry": 0.37, "isotope": "67Zn", "quadrupole_coupling_size_MHz": 9.44, "highest_NQR_line_MHz": 2.76}, "In1": {"Vzz_1e21_V_per_m2": -4.72, "asymmetry": 0.27, "Vzz_axis": "at 71° to its shortest bond (to Ca)", "isotope": "115In", "quadrupole_coupling_size_MHz": 88.0, "highest_NQR_line_MHz": 14.6}, "In2": {"Vzz_1e21_V_per_m2": -12.2, "asymmetry": 0.55, "Vzz_axis": "along b", "isotope": "115In", "quadrupole_coupling_size_MHz": 229, "highest_NQR_line_MHz": 37.2}, "In3": {"Vzz_1e21_V_per_m2": -7.57, "asymmetry": 0.51, "Vzz_axis": "at 38° to its shortest bond (to Ca)", "isotope": "115In", "quadrupole_coupling_size_MHz": 141, "highest_NQR_line_MHz": 23.1}}}, "ground_state": {"method": "r²SCAN", "program": "dft", "energy_above_hull_meV_per_atom": 38, "magnetic_order": "none"}, "notes_on_the_results": {"notes": ["By Löwdin's projections, In1's p orbital along the axis of Vzz holds 0.88 electrons, and the two across it 0.81 each on average; In2's p orbital along the axis of Vzz holds 1.11 electrons, and the two across it 0.90 each on average; In3's p orbital along the axis of Vzz holds 1.04 electrons, and the two across it 0.79 each on average. These counts move charge from anions to cations, so they compare only between sites with like neighbours, and to about 0.03 electron. In our tests such counts followed large changes of a gradient, but not always those of about 10%.", "At Ca1, Ca2, Ca3, Ca4, Ca5, Ca6 and Zn, a coarser mesh of k-points may change the gradient by up to a quarter, or by 0.04 × 10²¹ V/m² where it is small."]}, "run_times": {"this_property": ["r²SCAN single point with electric field gradients, 2 runs (20 atoms): 22 s (160 k-points) and 41 s (324 k-points) on 16 vCPUs (AMD EPYC).", "r²SCAN single point (20 atoms, 160 k-points): 40 s on 16 vCPUs (AMD EPYC).", "Together these used 27 vCPU-minutes."]}}